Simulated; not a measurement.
{"formula": "Y7Rh2Pd2", "space_group": "Imm2", "property": "orbital make-up of the electronic states", "method": {"name": "r²SCAN, with Löwdin's projections of the states", "program": "our DFT code", "known_error": "In our tests on 61 crystals, our DFT code and VASP agreed within 0.05 eV on a centre and 1 point on a share nine times in ten, but another choice of orbitals often changes a share by 10 to 60% of itself, and typically moves a centre by 0.1 eV, or by 0.3 for an early metal's d and 0.7 for a metal's p."}, "notes": ["Our DFT code projects the states on free atoms' orbitals, made orthogonal by Löwdin's method, and our own script averages over energy, so counts and shares are approximate.", "A shell's centre is the mean energy of the middle 80% of its filled states, over all its element's atoms, and its marks are the means around their 10% and 90% points. Its count includes its share of the bonds, so a formally empty shell has one too.", "Energies are from the Fermi level, and states are counted down to −12 eV, or −17 for Y 4d. A shell may have gaps between its marks, so its centre is a mean and needn't be a level. Weight in a distant band can pull a mark far out, and the centre too.", "Densities of states are of both spins, and are converged to about 5%, except beside narrow peaks and in dips. Those at the Fermi level are averaged over about 0.1 eV, so beside a steep edge they take in its tail.", "The rest of the states lies in shells that aren't named, such as most elements' outer s, or in no orbital, as between the atoms. Most metals' empty p shells aren't projected on, so their neighbours' counts and shares take in part of that weight.", "The d shell of Y is wide enough to take in part of the neighbours' states, so its weight in the filled states and at the Fermi level can be too high.", "The remaining notes are on the crystal's structure and ground state.", "r²SCAN can give a metal moments that are too large, or that the real one lacks, and can choose the wrong order."], "caution": "The crystal's structure or ground state is in some doubt; see the notes after the results.", "structure": {"cell": {"a": 3.839, "b": 15.24, "c": 9.413}, "sites": [["Y", "2a", 0, 0, 0], ["Y", "4d", 0, 0.1171, 0.3894], ["Y", "4d", 0, 0.3091, 0.5976], ["Y", "4d", 0, 0.3726, 0.2365], ["Rh", "4d", 0, 0.2392, 0.8914], ["Pd", "2a", 0, 0, 0.635], ["Pd", "2b", 0, 0.5, 0.7265]], "relaxed_in": "r²SCAN", "starting_structure": "a calculated one from the Alexandria database"}, "values": {"filled_shells": {"Y 4d": {"electrons_per_atom": 1.9, "centre_eV": -1.92, "lower_mark_eV": -3.7, "upper_mark_eV": -0.2}, "Rh 4d": {"electrons_per_atom": 8.4, "centre_eV": -2.59, "lower_mark_eV": -3.2, "upper_mark_eV": -1.9}, "Pd 4d": {"electrons_per_atom": 9.3, "centre_eV": -3.58, "lower_mark_eV": -3.9, "upper_mark_eV": -2.9}}, "states_at_the_fermi_level_per_eV_per_atom": 0.79, "mean_states_per_eV_per_atom_in_ranges_from_the_fermi_level": {"−1.5 to 0 eV": 0.58, "−0.3 to 0 eV": 0.78, "0 to 0.3 eV": 1.02, "0 to 1.5 eV": 1.03}, "shares_at_the_fermi_level_percent": {"Y 4d": 74, "Rh 4d": 6, "Pd 4d": 3, "the rest": 18}, "states_at_the_fermi_level_per_eV_per_atom_of_its_element": {"Y 4d": 0.92, "Rh 4d": 0.25, "Pd 4d": 0.12}}, "ground_state": {"method": "r²SCAN", "program": "our DFT code", "energy_above_hull_meV_per_atom": 49, "magnetic_order": "ferromagnetic", "kind_of_order_is_decided_in_this_method": false}, "notes_on_the_results": {"notes": ["Within 1.5 eV of the Fermi level the density of states, per eV and atom and averaged over about 0.1 eV, is highest (1.25) at +0.35 eV. Within 1.5 eV of the Fermi level it is lowest (0.28) at −0.75 eV.", "The remaining notes are on the crystal's structure and ground state.", "The magnetic order is undecided, since a rougher run with opposed spins, which are slight within the atomic spheres, ended near or below parallel spins and wasn't followed up."]}, "run_times": {"this_property": ["Our DFT code, r²SCAN single point with density of states (11 atoms, 10×10×10 k-mesh, 19×19×19 k-mesh for the density of states, spin-polarised): 11 min on 16 vCPUs (AMD EPYC)."]}}